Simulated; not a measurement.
{"material": "amorphous Al₈₉Y₁₁ oxide", "family": "amorphous high-κ oxides", "design": {"base": "Al", "second": "Y", "second_percent": 11, "third": null, "third_percent": 0, "fourth": null, "fourth_percent": 0, "nitrogen": 0}, "nominal_atomic_percent": {"Al": 35.6, "O": 60.0, "Y": 4.4}, "method": "One cell of this glass, which learned potentials quenched from the melt and DFT then relaxed. One cell's values scatter about the glass's. Springs kept the hot anions from pairing. So fast a quench leaves more disorder than a real glass has, and the composition may really crystallise or unmix. VASP then calculated the cells in r²SCAN+rVV10 at one k-point, without spin. A cell counts as relaxed if no force is over 0.15 eV/Å. A learned potential proposes how the ions follow a strain or a field, and directions in which it slides are pinned. That can leave one cell's modulus a fifth too high. The moduli are Voigt's averages, an upper bound. Neighbours are counted within 1.32 times the cation's usual distance to its three nearest anions, and their means are over the cations. The mean bond length averages each kind of bond's median. The formation energy is from the elements' crystals and molecules, whose runs had their own cutoff and k-meshes, with no correction. The electrons' responses are plain r²SCAN's. The spectrum is of independent electrons on a finer mesh, with the empty bands raised by HSE06's shift. Tauc's line is fitted where α is 30,000 to 200,000 per cm, and no gap is given where it ends well below the cells' lowest transitions. The index is at 633 nm, from ε∞ in a finite field, with that spectrum's dispersion.", "check_against_measurements": {"summary": "Against measurements on dense films and bulk glasses of oxides and oxynitrides, this method's mean error, and its root-mean-square error in a change, were: density 1% low and 5% (45 cases); Young's modulus 18% low and 21% (29 cases); index 1% high and 3% (34 cases); dielectric constant κ 3% low and 37% (76 cases); Tauc gap 13% low and 23% (31 cases, and 1 with no value). Over amorphous materials of all sorts, they were 1% high and 2% for 50 bond lengths, and 1% high and 13% for 53 coordination numbers. No formation energy or thermal conductivity was compared.", "properties": {"density": {"bar": "met", "least_change_taken_as_resolved": "12%"}, "Young's modulus": {"bar": "missed, with an error in a change of 21% (23% among films), against a bar of 11% and 64% for predicting no change", "least_change_taken_as_resolved": "26%"}, "refractive index": {"bar": "missed, with an error in a change of 4.1% among films, against a bar of 3.5% and 19% for predicting no change", "least_change_taken_as_resolved": "7%"}, "dielectric constant κ": {"bar": "missed, with an error in a change of 37% (45% among films), against a bar of 15% and 90% for predicting no change", "least_change_taken_as_resolved": "57%"}, "Tauc gap": {"bar": "missed, with an error in a change of 23%, against a bar of 9% and 39% for predicting no change", "least_change_taken_as_resolved": "26%"}, "mean bond length": {"bar": "missed, with an error in a change of 2.7% among films, against a bar of 2% and 22% for predicting no change", "least_change_taken_as_resolved": "4%"}, "mean coordination number": {"bar": "missed, with an error in a change of 13% (15% among films), against a bar of 10% and 69% for predicting no change", "least_change_taken_as_resolved": "17%"}}}, "atoms_in_the_cell": {"Al": 36, "O": 60, "Y": 4}, "density_g_per_cm3": 3.526, "youngs_modulus_gpa": 147.537, "mean_coordination": 4.9, "mean_bond_length_angstrom": 1.882, "formation_energy_ev_per_atom": -3.307, "bulk_modulus_gpa": 120.735, "shear_modulus_gpa": 56.906, "failures": [], "structure_from_the_learned_potential": {"cubic_cell_side_angstrom": 10.251, "positions_angstrom": {"Al": [[7.19, 10.208, 9.924], [9.082, 5.543, 1.632], [4.041, 9.237, 10.141], [3.915, 3.623, 1.874], [0.632, 1.582, 9.598], [3.999, 5.319, 4.447], [2.636, 7.822, 4.433], [8.41, 7.12, 9.716], [2.27, 2.71, 4.416], [0.144, 0.601, 6.428], [5.266, 1.45, 8.796], [9.84, 9.402, 8.754], [0.962, 6.297, 9.168], [2.991, 3.329, 9.326], [0.852, 0.203, 3.618], [3.402, 0.339, 2.453], [7.683, 9.156, 6.745], [8.156, 1.56, 4.524], [0.902, 5.514, 4.086], [3.94, 6.276, 10.246], [5.989, 6.652, 7.897], [6.154, 4.424, 5.943], [5.229, 1.582, 5.55], [4.407, 9.312, 6.867], [9.404, 4.164, 8.748], [6.239, 9.711, 4.068], [8.163, 2.105, 7.651], [2.014, 8.412, 7.729], [2.815, 2.093, 7.05], [0.817, 3.911, 0.959], [6.036, 1.343, 2.113], [8.901, 6.071, 6.662], [3.096, 5.507, 7.034], [9.424, 0.825, 1.6], [7.038, 4.08, 3.155], [9.59, 3.696, 5.377]], "O": [[9.301, 7.136, 0.988], [7.484, 5.554, 2.309], [3.2, 4.077, 3.413], [0.863, 3.77, 4.557], [8.108, 8.811, 9.326], [2.578, 3.656, 0.747], [0.276, 2.242, 0.978], [0.839, 4.506, 9.471], [9.984, 0.173, 10.161], [8.74, 7.819, 6.426], [4.342, 0.98, 7.363], [8.865, 4.417, 0.317], [4.331, 1.895, 1.972], [3.564, 8.907, 8.485], [4.747, 5.118, 1.149], [7.601, 0.626, 1.248], [6.033, 8.415, 7.267], [7.66, 3.656, 8.418], [1.0, 9.881, 7.682], [2.071, 1.44, 3.216], [6.414, 1.426, 3.921], [2.238, 1.791, 8.878], [4.766, 2.967, 9.459], [6.823, 6.42, 9.491], [5.383, 0.105, 10.005], [2.868, 3.841, 7.628], [9.748, 2.336, 8.522], [0.697, 8.098, 9.291], [5.056, 10.045, 5.353], [0.221, 9.728, 5.071], [9.109, 1.991, 6.013], [7.679, 10.056, 5.194], [1.505, 1.682, 5.979], [9.431, 1.351, 3.335], [6.602, 3.042, 1.825], [10.152, 9.548, 2.372], [5.75, 4.678, 4.16], [4.668, 7.763, 0.584], [3.745, 2.491, 5.418], [9.53, 5.875, 4.883], [0.354, 4.986, 2.301], [4.614, 5.298, 6.158], [7.076, 8.224, 3.56], [9.623, 4.456, 6.932], [4.399, 6.027, 8.533], [2.23, 6.485, 0.24], [6.379, 2.686, 6.333], [2.383, 5.847, 5.234], [9.384, 6.203, 8.549], [8.147, 3.476, 4.339], [8.882, 0.032, 7.456], [2.974, 8.465, 6.118], [4.088, 6.969, 3.726], [5.19, 9.918, 2.583], [2.463, 9.308, 3.401], [6.991, 1.135, 8.595], [2.785, 9.868, 0.9], [1.87, 6.602, 7.69], [7.076, 5.731, 6.739], [1.109, 7.226, 3.532]], "Y": [[9.212, 8.122, 4.225], [5.744, 7.068, 2.371], [6.621, 4.237, 10.191], [1.289, 8.211, 1.398]]}}, "structure_relaxed_by_dft": {"cubic_cell_side_angstrom": 10.25, "positions_angstrom": {"Al": [[7.204, 10.211, 9.919], [9.083, 5.537, 1.648], [4.047, 9.24, 10.138], [3.914, 3.621, 1.869], [0.628, 1.576, 9.594], [4.001, 5.317, 4.452], [2.639, 7.827, 4.435], [8.402, 7.115, 9.726], [2.27, 2.708, 4.415], [0.142, 0.6, 6.423], [5.269, 1.447, 8.796], [9.835, 9.395, 8.746], [0.957, 6.297, 9.165], [2.996, 3.32, 9.327], [0.857, 0.202, 3.614], [3.401, 0.34, 2.447], [7.681, 9.158, 6.743], [8.152, 1.562, 4.525], [0.912, 5.509, 4.09], [3.942, 6.273, 0.001], [5.979, 6.656, 7.897], [6.156, 4.422, 5.947], [5.228, 1.583, 5.543], [4.405, 9.311, 6.865], [9.399, 4.166, 8.748], [6.235, 9.716, 4.069], [8.168, 2.103, 7.647], [2.013, 8.41, 7.733], [2.816, 2.094, 7.047], [0.816, 3.911, 0.957], [6.029, 1.339, 2.109], [8.897, 6.073, 6.663], [3.095, 5.506, 7.038], [9.423, 0.829, 1.598], [7.031, 4.079, 3.156], [9.587, 3.703, 5.375]], "O": [[9.311, 7.127, 0.992], [7.484, 5.56, 2.325], [3.205, 4.077, 3.414], [0.865, 3.766, 4.561], [8.104, 8.802, 9.318], [2.577, 3.655, 0.744], [0.273, 2.24, 0.975], [0.833, 4.509, 9.469], [9.946, 0.182, 10.146], [8.743, 7.821, 6.426], [4.341, 0.979, 7.366], [8.867, 4.423, 0.322], [4.325, 1.892, 1.965], [3.567, 8.91, 8.481], [4.744, 5.114, 1.148], [7.591, 0.625, 1.257], [6.034, 8.417, 7.263], [7.658, 3.656, 8.416], [0.995, 9.874, 7.675], [2.075, 1.438, 3.214], [6.411, 1.425, 3.918], [2.231, 1.791, 8.874], [4.77, 2.967, 9.456], [6.813, 6.421, 9.492], [5.391, 0.104, 10.002], [2.868, 3.839, 7.631], [9.749, 2.341, 8.52], [0.704, 8.101, 9.293], [5.052, 10.047, 5.355], [0.218, 9.723, 5.065], [9.11, 1.992, 6.01], [7.672, 10.063, 5.198], [1.504, 1.678, 5.978], [9.43, 1.342, 3.337], [6.591, 3.044, 1.824], [10.163, 9.552, 2.355], [5.746, 4.669, 4.168], [4.659, 7.763, 0.59], [3.747, 2.493, 5.417], [9.532, 5.867, 4.884], [0.364, 4.983, 2.306], [4.616, 5.295, 6.165], [7.082, 8.238, 3.554], [9.619, 4.457, 6.934], [4.391, 6.03, 8.534], [2.23, 6.474, 0.234], [6.385, 2.679, 6.327], [2.387, 5.839, 5.237], [9.376, 6.207, 8.55], [8.149, 3.475, 4.333], [8.879, 0.036, 7.454], [2.975, 8.464, 6.116], [4.094, 6.971, 3.734], [5.184, 9.915, 2.587], [2.466, 9.305, 3.396], [6.994, 1.142, 8.596], [2.785, 9.868, 0.893], [1.865, 6.602, 7.685], [7.072, 5.739, 6.742], [1.113, 7.225, 3.542]], "Y": [[9.213, 8.119, 4.215], [5.748, 7.08, 2.373], [6.621, 4.237, 10.186], [1.305, 8.198, 1.404]]}}, "run_times": ["melt and quench on the learned potential PET-MAD-S 1.6 (with VASP's single points, to correct its pressure), 6 runs (100 atoms): 3,550 to 8,076 s each on 4 vCPUs (AMD EPYC, Intel Xeon).", "r²SCAN+rVV10 relaxation in VASP, 6 runs (100 atoms): 233 to 425 s each on 16 vCPUs (AMD EPYC, Intel Xeon).", "r²SCAN response to a field in VASP, 4 runs (100 atoms): 595 to 1,745 s each on 16 vCPUs (AMD EPYC, Intel Xeon).", "r²SCAN+rVV10 force constants in VASP, 4 runs (100 atoms): 400 to 437 s each on 16 vCPUs (AMD EPYC, Intel Xeon).", "r²SCAN+rVV10 elastic constants in VASP, 6 runs (100 atoms): 539 to 1,568 s each on 16 vCPUs (AMD EPYC, Intel Xeon).", "HSE06 levels in VASP, 4 runs (100 atoms): 137 to 217 s each on 16 vCPUs (AMD EPYC).", "r²SCAN optical spectrum in VASP, 4 runs (100 atoms): 517 to 775 s each on 16 vCPUs (AMD EPYC)."]}